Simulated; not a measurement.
{"formula": "Ag2FeInO4", "space_group": "P-3m1", "property": "lattice thermal conductivity", "of": {"temperature_K": 600}, "method": {"name": "the phonons' Boltzmann equation with three-phonon, four-phonon and isotope scattering but none by spins, and wave-like tunnelling between branches, on forces from r²SCAN+U", "program": "The DFT code, phono3py 4.13 and FourPhonon 1.3, with our own scripts for the force constants", "known_error": "In our test of r²SCAN near 300 K on 7 crystals with such strongly damped phonons, it was typically a factor of 1.4 from the measured value, and mostly too low. None of those was a metal or a magnet, or held hydrogen."}, "notes": ["The crystal is taken as perfectly ordered, and any mixing of its elements on one kind of site, as in a solid solution, would usually lower the conductivity, and greatly if their masses differ widely.", "The conductivity is a mean over directions, for the perfect lattice as it is at 0 K, whether or not that survives to this temperature.", "The force constants were fitted to the forces in 28 randomly displaced supercells, with Born charges found by perturbation theory with PBEsol+U, on the crystal as relaxed in that, with a U of 3.5 eV on Fe.", "The strongest bonds set the cubic forces' share, which says little of a loosely held atom.", "The carriers' medians are weighted by the heat that each mode carries, and that of the free path needn't be the product of the other two. These medians follow whichever modes still carry the heat, so more scattering can raise them.", "Branches are counted from the lowest at each wavevector.", "The phonons' mesh has 1,445 wavevectors, and a listed mode's share of the heat is that of all its equivalent wavevectors together. The modes nearest Γ also stand for the longer waves that the mesh misses, so their shares, and those of the lowest frequencies, depend on the mesh. The four-phonon rates are sampled at random, so the lifetime and share of a mode that is scattered mostly that way can be far off.", "Tunnelling between branches is in the conductivity, and is left out of the shares of the heat and of the medians.", "An element's sites are numbered in the order in which the structure lists them.", "The heat capacity and the diffusivity too are the vibrations' alone.", "Wavevectors q are in the reciprocal axes of the conventional cell.", "The remaining notes are on the crystal's structure and ground state.", "In our tests on oxides, the gap in r²SCAN with a U missed measured ones by 0.5 eV on average, and was about as often too wide as too narrow.", "r²SCAN+U can choose the wrong magnetic order, or give one to a crystal that really has none."], "caution": "Some of these results are doubtful; see the notes after them.", "values": {"conductivity_W_per_m_K": 6.8, "conductivity_by_axis_W_per_m_K": {"a": 6.1, "b": 6.1, "c": 8.2}, "isotopically_pure_conductivity_W_per_m_K": 6.8, "conductivity_in_100_nm_grains_W_per_m_K": 4.9, "conductivity_by_axis_within_one_100_nm_grain_W_per_m_K": {"a": 4.7, "b": 4.7, "c": 5.4}, "frequency_below_which_heat_is_carried_in_100_nm_grains_cm-1": {"50%": 98, "90%": 236}, "percent_of_heat_by_the_lowest_three_branches_in_100_nm_grains": 26, "lattice_thermal_diffusivity_mm2_per_s": 2.4, "isochoric_heat_capacity_MJ_per_m3_K": 2.88, "heat_carriers": {"median_free_path_nm": 23, "median_speed_km_per_s": 3.1, "median_lifetime_ps": 6.8, "percent_of_heat_capacity_that_carries_half_the_heat": 1.4}, "frequency_below_which_heat_is_carried_cm-1": {"50%": 75, "90%": 201}, "percent_of_heat_by_frequency_cm-1": {"0 to 50": 45, "50 to 100": 17, "100 to 150": 20, "150 to 200": 7, "200 to 250": 4, "250 to 300": 2, "over 300": 5}, "percent_of_heat_by_branch": {"1": 19, "2": 12, "3": 5, "4": 7, "5": 9, "6": 9, "7 to 24": 39}, "modes_that_carry_the_most_heat": [{"branch": 5, "at": "q = (0, 0, 1/5)", "equivalent_wavevectors": 2, "frequency_cm-1": 38, "speed_km_per_s": 7.1, "lifetime_ps": 63, "percent_of_heat": 3.8}, {"branch": 2, "at": "q = (1/17, 1/17, 1/5)", "equivalent_wavevectors": 12, "frequency_cm-1": 36, "speed_km_per_s": 4.3, "lifetime_ps": 26, "percent_of_heat": 3.0}, {"branch": 1, "at": "q = (1/17, 0, 0)", "equivalent_wavevectors": 6, "frequency_cm-1": 9, "speed_km_per_s": 1.4, "lifetime_ps": 230, "percent_of_heat": 2.3}, {"branch": 4, "at": "q = (1/17, 0, 1/5)", "equivalent_wavevectors": 6, "frequency_cm-1": 44, "speed_km_per_s": 5.2, "lifetime_ps": 20, "percent_of_heat": 2.0}, {"branch": 2, "at": "q = (1/17, 0, 0)", "equivalent_wavevectors": 6, "frequency_cm-1": 20, "speed_km_per_s": 2.6, "lifetime_ps": 58, "percent_of_heat": 1.9}, {"branch": 4, "at": "q = (0, 1/17, 1/5)", "equivalent_wavevectors": 6, "frequency_cm-1": 44, "speed_km_per_s": 5.2, "lifetime_ps": 17, "percent_of_heat": 1.8}, {"branch": 1, "at": "q = (1/17, 2/17, 1/5)", "equivalent_wavevectors": 12, "frequency_cm-1": 42, "speed_km_per_s": 3.7, "lifetime_ps": 20, "percent_of_heat": 1.5}, {"branch": 3, "at": "q = (1/17, 0, 0)", "equivalent_wavevectors": 6, "frequency_cm-1": 35, "speed_km_per_s": 4.1, "lifetime_ps": 18, "percent_of_heat": 1.5}], "heat_capacity_weighted_anharmonic_linewidth_percent_of_frequency": 6.9, "that_linewidth_without_four_phonon_scattering_percent": 3.4, "cubic_forces_at_classical_thermal_displacements_percent_of_harmonic": 25, "four_phonon_percent_of_heat_carrying_phonons_scattering": 23, "tunnelling_percent_of_conductivity": 5}, "structure": {"cell": {"a": 3.168, "c": 12.535}, "sites": [["Ag", "2d", "1/3", "2/3", 0.2431], ["Fe", "1a", 0, 0, 0], ["In", "1b", 0, 0, 0.5], ["O", "2d", "1/3", "2/3", 0.0772], ["O", "2d", "1/3", "2/3", 0.4097]], "relaxed_in": "r²SCAN+U (U = 2.5 eV on Fe)", "starting_structure": "a calculated one from the Open Quantum Materials Database"}, "ground_state": {"method": "r²SCAN+U", "program": "dft", "energy_above_hull_meV_per_atom": 28, "magnetic_order": "antiferromagnetic"}, "notes_on_the_results": {"notes": ["The forces are those of the antiferromagnetic state that was calculated, at 0 K. Its spins then have less symmetry than the crystal, so the fit averages the force constants over their domains, and misses the harmonic forces by 1.8%. Heat that the spins carry is left out, and so is their scattering of phonons. That scattering would lower the lattice's part, above all where the spins are disordered. In our test at 300 K, MnF₂, MnO and MnTe, and NiO and Fe₂O₃ with a U, came out at 0.7 to 1.4 times their measured conductivities, but Cr₂O₃ at 3.4 times.", "The conductivity would be 46% higher without four-phonon scattering, and unchanged in the relaxation-time approximation. The rise without four-phonon scattering is more than those collisions' share suggests, partly since it rests on modes with little other scattering, which are sampled coarsely.", "Our own correction for the longest sound waves, which phono3py's mesh samples poorly, gives 8% of the conductivity.", "The grains' walls are taken to scatter every phonon. The conductivity in grains includes 0.36 W/(m K) of tunnelling, which was calculated again with the walls' scattering added to the modes' widths. The values by axis within one grain include tunnelling.", "Tunnelling isn't calculated again for the mean values without four-phonon scattering and with one isotope of each element, but is held at 0.36 W/(m K).", "By the fitted force constants, the lowest optical mode at Γ is 30 cm⁻¹, moving the atoms mostly perpendicular to c, with 40% of its kinetic energy on In, 31% on Fe and 27% on O (16% on O1 and 11% on O2); and the lowest mode of the waves that double the cell, at A, is 16 cm⁻¹, moving the atoms mostly perpendicular to c, with 56% of its kinetic energy on In, 29% on Ag and 15% on O (15% on O2). Under 40 cm⁻¹ the fit can be off by tens of cm⁻¹, and can hide a weak instability. A mode can be low because its atoms are heavy, so these shares needn't show which atom is held most loosely.", "At 600 K its phonons are strongly damped. Heat then also shifts their frequencies, which is left out, and can change the value by a third or more.", "A separate calculation of its harmonic spectrum, by frozen waves, found no imaginary mode at its own wavevectors.", "The remaining notes are on the crystal's structure and ground state.", "In its magnetic order, a distortion shifts atoms by up to 0.01 Å, which is averaged out in the structure that is given."]}, "run_times": {"this_property": ["Drawing of randomly displaced supercells: 1 s on 4 vCPUs (AMD EPYC).", "r²SCAN+U single point, 32 runs (spin-polarised): from 38 s (128 atoms, 4 k-points) to 3.6 min (160 atoms, 8 k-points) on 16 vCPUs (AMD EPYC), summing to 49 min.", "PBEsol+U single point (32 atoms, 25 k-points, spin-polarised): 36 s on 4 vCPUs (AMD EPYC).", "PBEsol+U single point, 2 runs (32 atoms, spin-polarised): 14 s (100 k-points) and 24 s (96 k-points) on 16 vCPUs (AMD EPYC).", "PBEsol+U relaxation (32 atoms, 48 k-points, spin-polarised, 5 steps): 20 s on 16 vCPUs (AMD EPYC).", "PBEsol+U single point with band energies, 2 runs (32 atoms, 100 k-points, spin-polarised): 30 s (bands at 22 k-points) and 85 s (bands at 109 k-points) on 16 vCPUs (AMD EPYC).", "PBEsol+U DFPT permittivity and Born charges with their ground state (32 atoms, 100 k-points, further k-points of its own for the field's response, spin-polarised): 3.7 min on 16 vCPUs (AMD EPYC).", "phono3py and FourPhonon, phonon Boltzmann transport with three-phonon scattering and randomly sampled four-phonon processes, after a fit of force constants to given forces (8 atoms, 1,445 three-phonon q-points): 8.9 min on 16 vCPUs (AMD EPYC).", "Together these used 17 vCPU-hours."]}}